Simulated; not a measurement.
{"material": "amorphous Zn₃₂Al₃₁In₂₈Sn₉ oxide", "nominal_atomic_percent": {"Al": 13.0, "In": 11.74, "O": 58.07, "Sn": 3.77, "Zn": 13.42}, "how_its_cells_were_made": "The learned potential PET-MAD-S 1.6 cooled 6 melts of about 99 atoms (starting temperature 3100 to 3700 K) at 69 to 81 K/ps, with its pressure corrected to DFT's, to 45% of their starting temperature, and then to 300 K in a few ps. VASP, in r²SCAN+rVV10 without spin, then relaxed each glass's atoms and volume at 0 K. Springs kept the hot anions from pairing. So fast a quench leaves more disorder than a real glass has, and the composition may really crystallise or unmix.", "cell": "Number 1 of 6. One cell's values scatter about the glass's.", "atoms_in_the_cell": {"Al": 13, "In": 11, "O": 57, "Sn": 4, "Zn": 13}, "structure": {"method": "A learned potential's quench, last relaxed in r²SCAN+rVV10 by our DFT code.", "cubic_cell_side_angstrom": 10.733, "positions_angstrom": {"Al": [[2.84, 0.05, 9.61], [3.12, 6.69, 5.33], [8.16, 6.46, 0.11], [5.3, 4.31, 6.06], [7.66, 8.76, 5.23], [9.86, 4.18, 1.26], [7.73, 3.44, 4.32], [10.58, 3.07, 6.66], [5.66, 7.06, 6.84], [4.57, 4.95, 9.01], [6.97, 1.12, 5.72], [3.04, 1.24, 1.86], [2.4, 9.15, 7.0]], "In": [[6.53, 3.44, 0.82], [1.81, 6.61, 2.78], [7.31, 8.72, 1.85], [10.35, 8.89, 2.77], [2.03, 4.24, 0.62], [1.94, 0.45, 4.68], [2.64, 7.15, 9.11], [2.77, 2.81, 7.92], [10.65, 5.34, 8.82], [10.3, 10.7, 8.13], [5.43, 8.39, 9.64]], "O": [[5.4, 4.79, 10.53], [6.88, 2.21, 10.01], [2.84, 4.91, 9.5], [5.32, 9.21, 2.33], [9.08, 3.81, 7.42], [3.23, 5.38, 1.83], [3.31, 9.99, 5.78], [8.35, 1.78, 4.46], [0.16, 7.28, 4.11], [4.59, 3.84, 7.66], [6.55, 7.23, 0.44], [9.14, 9.43, 9.28], [9.08, 7.71, 1.03], [8.28, 4.87, 0.9], [2.25, 2.05, 6.04], [6.64, 5.52, 6.89], [0.16, 10.48, 4.0], [7.53, 0.08, 1.45], [9.68, 2.43, 1.59], [3.3, 10.68, 0.55], [6.0, 10.32, 10.05], [3.75, 1.34, 8.88], [1.15, 0.46, 9.43], [2.08, 5.48, 4.61], [1.3, 8.21, 1.6], [4.23, 3.6, 4.74], [5.64, 0.56, 4.61], [3.8, 7.76, 0.11], [0.67, 9.44, 6.83], [5.94, 8.29, 5.31], [8.65, 6.3, 9.14], [0.96, 3.67, 7.88], [0.67, 7.17, 9.54], [8.35, 8.74, 3.61], [9.4, 1.4, 9.55], [0.09, 4.14, 10.52], [3.07, 9.31, 8.64], [10.5, 5.98, 6.8], [6.92, 1.35, 7.46], [3.34, 7.81, 3.98], [0.24, 3.59, 5.02], [0.33, 4.96, 2.3], [6.93, 3.14, 2.79], [4.6, 5.99, 5.83], [7.99, 10.34, 5.85], [1.89, 2.16, 0.72], [8.6, 7.65, 6.26], [4.71, 1.91, 1.77], [6.46, 8.27, 7.88], [2.23, 2.11, 3.26], [2.44, 7.41, 6.79], [10.41, 10.27, 1.03], [3.15, 10.5, 3.06], [6.55, 3.13, 5.54], [4.63, 6.64, 8.44], [10.23, 1.38, 6.68], [8.54, 4.96, 4.63]], "Sn": [[8.55, 5.59, 6.57], [2.24, 3.51, 4.63], [0.08, 1.33, 0.27], [4.61, 9.49, 4.23]], "Zn": [[5.48, 0.21, 1.14], [7.95, 0.18, 10.23], [4.71, 6.24, 0.93], [10.44, 5.32, 4.19], [9.6, 0.4, 5.15], [8.32, 8.09, 8.23], [3.09, 9.02, 1.54], [8.34, 1.37, 2.55], [5.63, 1.17, 8.81], [10.52, 8.56, 10.62], [5.17, 2.27, 3.66], [8.08, 2.54, 8.47], [0.05, 7.75, 6.02]]}}, "density": {"method": "The volume that VASP's r²SCAN+rVV10 gave after the learned potential's quench.", "known_error": "It was 4% from the measured density (root mean square) in 45 oxide glasses and dense films.", "g_per_cm3": 5.17}, "thermal_conductivity": {"method": "Calculated by the harmonic theory of Allen and Feldman, in r²SCAN+rVV10 without spin, by our plane-wave PAW DFT code. That relaxed the cell's atoms again at its volume, to 0.003 eV/Å, and found its force constants by perturbation theory, at 500 eV and Γ. They were interpolated to 4×4×4 wavevectors, with the long-ranged forces of the Born charges. A mode's diffusivity sums its couplings to the others by the heat flux, and we gave that sum's delta function a Gaussian's standard deviation of 1.2 meV, which is four spacings of the lower half of the modes. The modes have Bose–Einstein statistics, and the structure is frozen at every temperature. Anharmonicity, the long free paths of sound waves, any electrons' heat and a film's interfaces are left out.", "known_error": "It usually reads low, and it failed its check on films. For about 55 bulk oxide glasses at room temperature, it gave a median 0.8 of the measured value, and 0.65 to 1.1 for eight in ten. About a quarter of those were measured as diffusivities, which we multiplied by our own heat capacities. For 19 oxide and nitride films the median was 0.8 too, but that range was 0.5 to 1.6, and it predicted the changes between one laboratory's films no better than assuming none. In–Zn and In–Ga–Zn oxides read 0.45 to 0.75, and no oxide of Hf or Zr could be checked. Other temperatures are nearly unchecked, and the cold values can be much lower still, as Si₃N₄'s was at 100 K.", "at_300_k_w_per_m_k": 0.741, "along_x_y_and_z_at_300_k_w_per_m_k": [0.746, 0.73, 0.746], "by_temperature_w_per_m_k": {"100 K": 0.404, "150 K": 0.535, "200 K": 0.628, "250 K": 0.693, "300 K": 0.741, "400 K": 0.8, "500 K": 0.834, "600 K": 0.854}}, "dielectric_response": {"method": "Perturbation theory in r²SCAN+rVV10 by our DFT code, on a shifted 2×2×2 mesh, with the ions' part from the harmonic modes at Γ. One soft mode can dominate that part in a cell.", "known_error": "These weren't themselves checked against measurements. In 356 oxide cells both constants were a median 2% above those of a method in VASP, whose static constant erred by about 25% against measured oxides. That one was 1.6 to 1.8 times too high for five of nine films with much La or Zr, and only 0.4 to 0.6 of the four highest measured constants, those of Nb₂O₅, SrTa₂O₆, LaLuO₃ and a bismuth borate.", "electronic_dielectric_constant": 3.62, "static_dielectric_constant": 11.7, "mean_born_charges_e": {"Al": 2.77, "In": 3.12, "O": -1.98, "Sn": 3.81, "Zn": 2.1}}, "run_times": ["r²SCAN+rVV10 relaxation, perturbation theory with a field and Allen–Feldman sums in our DFT code (98 atoms): 564 s on 16 vCPUs (AMD EPYC)."]}